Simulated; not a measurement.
{"material": "amorphous In₂Ti₂O₇ on Si", "family": "amorphous insulators on silicon, germanium and other cubic channels", "design": {"channel": "Si", "host": "Ti", "guest": "In", "share": 0.5, "nitrogen": 0}, "what": "one cell of amorphous In₂Ti₂O₇", "formula": "In20Ti20O70", "method": "Quenched from the melt with the learned potential PET-MAD, which also gave the vibrations, and relaxed with its cell in r²SCAN (our DFT code). The gap with vibrations is from one snapshot, so its difference from the gap at rest is noisy. A gap is at Γ. It passes over one filled level for every 20 anions, and up to as many empty ones that are spread over fewer than ten atoms. The optical permittivity is from r²SCAN in VASP.", "check_against_measurements": {"summary": "This method failed its check, against internal photoemission from one group on 12 channels and photoemission from seven groups on silicon. Between channels, a change in the insulator's conduction edge over the channel's valence edge was 0.68 eV off (root mean square), where 0.5 was allowed and predicting no change gives 0.70. A change of insulator was 0.69 eV off for electrons, against 0.64, and 0.87 for holes, against 0.92. Without silica, both were about twice as far off as predicting no change. Against internal photoemission, the conduction edges of insulators other than silica lay 0.5 eV too low on silicon, on average, and 0.5 eV too high on germanium. Barriers for holes were 0.7 eV too high on average, and Al₂O₃'s and HfO₂'s on silicon 0.9 to 2.3 eV too high. Nine of the alloy channels weren't compared, SiGe among them. The channel's gap, which the barrier for electrons subtracts, is unchecked, as are the density, the permittivity and the bonds.", "properties": {}}, "caveats": ["By our own rule, a cell is partly crystallised if its cations' strongest Bragg peak is over half a perfect crystal's. Glassy ones have 0.15 to 0.4 of it, and some lie between.", "The hybrid's gaps of these glasses can miss those of real films by about 2 eV either way. Silica's is 9.9 eV against a measured 8.9 (Afanas'ev and Stesmans, 2000)."], "quench_ps": 14.1, "partly_crystallised": false, "density_g_cm3": 4.872, "optical_permittivity_zz": 4.377, "gap_ev": {"r2scan": 2.957, "hse06": 4.018, "dielectric_dependent_pbe0": 4.56, "dielectric_dependent_pbe0_with_vibrations": 4.442}, "cations": {"In": {"anions_around": 5.55, "median_bond_angstrom": 2.153}, "Ti": {"anions_around": 5.3, "median_bond_angstrom": 1.921}}, "largest_force_left_ev_angstrom": 0.023, "structure_from_learned_potential": {"lattice_angstrom": [[11.425, 0.0, 0.0], [0.0, 11.425, 0.0], [0.0, 0.0, 11.425]], "sites_fractional": [["O", 0.8345, 0.3592, 0.6899], ["In", 0.3484, 0.9976, 0.202], ["O", 0.1589, 0.7255, 0.9834], ["O", 0.1533, 0.839, 0.771], ["In", 0.9304, 0.4161, 0.0187], ["O", 0.5457, 0.4503, 0.2311], ["In", 0.9237, 0.5469, 0.4842], ["O", 0.8628, 0.6352, 0.6283], ["O", 0.1533, 0.4291, 0.3674], ["Ti", 0.4849, 0.3147, 0.1827], ["O", 0.8684, 0.2475, 0.0107], ["Ti", 0.2059, 0.8699, 0.9218], ["O", 0.4044, 0.4214, 0.742], ["Ti", 0.5538, 0.8121, 0.2869], ["O", 0.4955, 0.1079, 0.5572], ["O", 0.6011, 0.2756, 0.0595], ["O", 0.6977, 0.0271, 0.6867], ["Ti", 0.6443, 0.5594, 0.3158], ["In", 0.3008, 0.7013, 0.1177], ["O", 0.1046, 0.1388, 0.5405], ["O", 0.4112, 0.6878, 0.9636], ["In", 0.8641, 0.0087, 0.7366], ["In", 0.9893, 0.1155, 0.9588], ["O", 0.2128, 0.6546, 0.2901], ["Ti", 0.955, 0.2681, 0.6484], ["O", 0.4115, 0.1187, 0.0816], ["O", 0.8265, 0.8213, 0.0742], ["O", 0.526, 0.9239, 0.1769], ["In", 0.8686, 0.677, 0.1858], ["Ti", 0.1263, 0.3087, 0.4659], ["O", 0.8474, 0.003, 0.9195], ["O", 0.3473, 0.7833, 0.4886], ["Ti", 0.3982, 0.567, 0.8537], ["O", 0.0948, 0.4059, 0.9249], ["O", 0.2844, 0.2369, 0.4584], ["Ti", 0.427, 0.9204, 0.5229], ["O", 0.8024, 0.2823, 0.2468], ["Ti", 0.1101, 0.5106, 0.2351], ["O", 0.9934, 0.6157, 0.8284], ["Ti", 0.2216, 0.3608, 0.0514], ["O", 0.703, 0.6863, 0.8954], ["In", 0.564, 0.0339, 0.0268], ["Ti", 0.6803, 0.3446, 0.6169], ["O", 0.3285, 0.338, 0.1683], ["O", 0.3201, 0.5414, 0.5047], ["O", 0.2188, 0.5268, 0.0954], ["O", 0.8418, 0.0686, 0.3543], ["Ti", 0.1022, 0.5838, 0.9326], ["Ti", 0.558, 0.0759, 0.7053], ["O", 0.8782, 0.156, 0.5643], ["O", 0.9868, 0.156, 0.772], ["O", 0.1339, 0.013, 0.9159], ["O", 0.43, 0.7141, 0.2504], ["In", 0.477, 0.5234, 0.5953], ["O", 0.859, 0.8217, 0.7876], ["O", 0.2766, 0.991, 0.5753], ["O", 0.0567, 0.6796, 0.5222], ["O", 0.1078, 0.353, 0.6314], ["O", 0.9505, 0.3582, 0.4854], ["O", 0.9323, 0.8193, 0.2873], ["O", 0.7857, 0.4585, 0.9172], ["O", 0.0732, 0.3622, 0.1621], ["O", 0.4598, 0.6566, 0.7364], ["In", 0.5103, 0.3117, 0.8631], ["O", 0.032, 0.2197, 0.3489], ["O", 0.2486, 0.1718, 0.7672], ["In", 0.3061, 0.1204, 0.9306], ["Ti", 0.3564, 0.6502, 0.4039], ["In", 0.0061, 0.7483, 0.6876], ["O", 0.6468, 0.4928, 0.6659], ["O", 0.7214, 0.0693, 0.1228], ["O", 0.5135, 0.3506, 0.527], ["O", 0.2392, 0.5486, 0.8375], ["O", 0.501, 0.1229, 0.8635], ["O", 0.4851, 0.9224, 0.6806], ["In", 0.2278, 0.3587, 0.7698], ["Ti", 0.0916, 0.1845, 0.2006], ["In", 0.7944, 0.5668, 0.7732], ["Ti", 0.747, 0.225, 0.113], ["O", 0.996, 0.5744, 0.0791], ["O", 0.1573, 0.2029, 0.041], ["O", 0.5132, 0.4764, 0.9402], ["O", 0.2537, 0.8784, 0.1087], ["O", 0.6828, 0.7213, 0.2706], ["O", 0.6206, 0.9031, 0.9145], ["O", 0.2141, 0.112, 0.2624], ["O", 0.3532, 0.9266, 0.8948], ["O", 0.7568, 0.5197, 0.4071], ["In", 0.9689, 0.0196, 0.469], ["In", 0.4846, 0.8136, 0.8307], ["In", 0.087, 0.7659, 0.3698], ["Ti", 0.8478, 0.2381, 0.3977], ["O", 0.3734, 0.0143, 0.3843], ["O", 0.6129, 0.2483, 0.7223], ["O", 0.1193, 0.9442, 0.3949], ["O", 0.9832, 0.583, 0.3071], ["O", 0.5035, 0.2211, 0.3075], ["O", 0.5533, 0.8775, 0.4305], ["In", 0.8574, 0.9621, 0.1999], ["In", 0.658, 0.5508, 0.0114], ["O", 0.5237, 0.6068, 0.4243], ["O", 0.7201, 0.2842, 0.4712], ["In", 0.1491, 0.0302, 0.7048], ["Ti", 0.4491, 0.2266, 0.4588], ["Ti", 0.2251, 0.0635, 0.4405], ["Ti", 0.7761, 0.8419, 0.9215], ["O", 0.9934, 0.9363, 0.628], ["O", 0.3281, 0.32, 0.9339], ["O", 0.7496, 0.5396, 0.162], ["O", 0.9897, 0.0747, 0.1434]]}, "structure_after_r2scan": {"lattice_angstrom": [[11.471, -0.037, -0.259], [-0.037, 11.392, -0.209], [-0.259, -0.209, 11.417]], "sites_fractional": [["O", 0.837, 0.3559, 0.6886], ["In", 0.3582, 0.0071, 0.2067], ["O", 0.1568, 0.7274, 0.9836], ["O", 0.1573, 0.8334, 0.7686], ["In", 0.9318, 0.414, 0.0108], ["O", 0.5467, 0.4412, 0.24], ["In", 0.9278, 0.5431, 0.4803], ["O", 0.8652, 0.6286, 0.6243], ["O", 0.1429, 0.435, 0.3726], ["Ti", 0.4829, 0.3067, 0.1852], ["O", 0.8686, 0.2461, 0.0114], ["Ti", 0.21, 0.8704, 0.9246], ["O", 0.4017, 0.4188, 0.7432], ["Ti", 0.5561, 0.8158, 0.2887], ["O", 0.4954, 0.1096, 0.5633], ["O", 0.5992, 0.2799, 0.0594], ["O", 0.6986, 0.0319, 0.6869], ["Ti", 0.6422, 0.5613, 0.3169], ["In", 0.3004, 0.7049, 0.1174], ["O", 0.1019, 0.1349, 0.5419], ["O", 0.4047, 0.6963, 0.9597], ["In", 0.8647, 0.0024, 0.7337], ["In", 0.9923, 0.1161, 0.957], ["O", 0.2129, 0.6572, 0.2898], ["Ti", 0.9572, 0.264, 0.6491], ["O", 0.4175, 0.1249, 0.0859], ["O", 0.8267, 0.8184, 0.0715], ["O", 0.5282, 0.9263, 0.1784], ["In", 0.8641, 0.6791, 0.1899], ["Ti", 0.1236, 0.3135, 0.4657], ["O", 0.8507, 0.9999, 0.9185], ["O", 0.3454, 0.7871, 0.485], ["Ti", 0.3948, 0.5691, 0.8522], ["O", 0.0938, 0.4021, 0.9251], ["O", 0.2795, 0.241, 0.4623], ["Ti", 0.4253, 0.9262, 0.5234], ["O", 0.8026, 0.2848, 0.248], ["Ti", 0.1081, 0.5153, 0.2348], ["O", 0.9903, 0.6102, 0.8304], ["Ti", 0.223, 0.3616, 0.0556], ["O", 0.7085, 0.686, 0.8853], ["In", 0.5617, 0.0306, 0.0266], ["Ti", 0.6788, 0.3388, 0.6196], ["O", 0.3276, 0.3398, 0.1771], ["O", 0.3235, 0.5426, 0.4965], ["O", 0.2179, 0.529, 0.0965], ["O", 0.8414, 0.0686, 0.3467], ["Ti", 0.1025, 0.581, 0.9353], ["Ti", 0.5601, 0.0791, 0.7105], ["O", 0.8783, 0.1522, 0.5584], ["O", 0.9844, 0.1533, 0.7714], ["O", 0.1335, 0.0089, 0.9145], ["O", 0.4337, 0.7114, 0.2495], ["In", 0.4761, 0.5184, 0.5958], ["O", 0.8591, 0.8187, 0.7825], ["O", 0.2769, 0.9948, 0.5734], ["O", 0.0595, 0.6775, 0.5254], ["O", 0.1053, 0.353, 0.6341], ["O", 0.9472, 0.354, 0.4842], ["O", 0.9319, 0.8249, 0.292], ["O", 0.7844, 0.4577, 0.9121], ["O", 0.0769, 0.3631, 0.161], ["O", 0.4539, 0.6545, 0.7345], ["In", 0.5111, 0.3143, 0.8703], ["O", 0.0397, 0.2185, 0.3469], ["O", 0.2448, 0.1682, 0.7702], ["In", 0.3069, 0.1222, 0.9334], ["Ti", 0.3627, 0.6514, 0.4016], ["In", 0.0058, 0.7435, 0.6896], ["O", 0.6483, 0.4897, 0.6642], ["O", 0.7227, 0.0731, 0.117], ["O", 0.5109, 0.3448, 0.5275], ["O", 0.2356, 0.5452, 0.8405], ["O", 0.5025, 0.1245, 0.8661], ["O", 0.4847, 0.9248, 0.6818], ["In", 0.2284, 0.3552, 0.7732], ["Ti", 0.0957, 0.1858, 0.1996], ["In", 0.7999, 0.5643, 0.7684], ["Ti", 0.7472, 0.2292, 0.1094], ["O", 0.9966, 0.5739, 0.0825], ["O", 0.1602, 0.2016, 0.0411], ["O", 0.5115, 0.4854, 0.9418], ["O", 0.2638, 0.8839, 0.1053], ["O", 0.6843, 0.726, 0.2785], ["O", 0.6212, 0.9005, 0.9129], ["O", 0.2169, 0.1102, 0.2626], ["O", 0.3545, 0.9333, 0.8952], ["O", 0.7586, 0.518, 0.403], ["In", 0.9649, 0.0115, 0.4649], ["In", 0.4783, 0.8161, 0.826], ["In", 0.0881, 0.7629, 0.3767], ["Ti", 0.8415, 0.2368, 0.3993], ["O", 0.3724, 0.0247, 0.3909], ["O", 0.6132, 0.2524, 0.7305], ["O", 0.1178, 0.9429, 0.3927], ["O", 0.9827, 0.587, 0.3068], ["O", 0.4979, 0.2123, 0.3082], ["O", 0.5504, 0.8834, 0.4327], ["In", 0.8608, 0.9639, 0.192], ["In", 0.6641, 0.5591, 0.0021], ["O", 0.5274, 0.6078, 0.4278], ["O", 0.7149, 0.2787, 0.4707], ["In", 0.1503, 0.0218, 0.7014], ["Ti", 0.4427, 0.2191, 0.4576], ["Ti", 0.2178, 0.0678, 0.4399], ["Ti", 0.7778, 0.8424, 0.9165], ["O", 0.9909, 0.9305, 0.6243], ["O", 0.3297, 0.3214, 0.9404], ["O", 0.742, 0.5439, 0.1615], ["O", 0.9933, 0.074, 0.1397]]}, "run_times": ["r²SCAN and HSE06 on the channel's crystal in our DFT code (8 atoms): 26 s on 16 vCPUs (Intel Xeon).", "melt, quench and vibrations of the glass with PET-MAD, 6 runs (110 atoms): 2,303 to 4,123 s each on 4 vCPUs (AMD EPYC).", "r²SCAN relaxation of the glass in our DFT code, 6 runs (110 atoms): 194 to 642 s each on 16 vCPUs (AMD EPYC).", "levels of the glass in our DFT code, once with HSE06 and twice with dielectric-dependent PBE0, 6 runs (110 atoms): 297 to 494 s each on 16 vCPUs (AMD EPYC).", "melt and quench of the insulator on the channel with PET-MAD, 10 runs (225 atoms): 686 to 1,303 s each on 16 vCPUs (AMD EPYC, Intel Xeon).", "r²SCAN relaxation of the stack in our DFT code, 10 runs (225 atoms): 194 to 489 s each on 16 vCPUs (AMD EPYC, Intel Xeon)."]}